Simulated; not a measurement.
{"formula": "Y2Si2O7", "space_group": "C2/m", "property": "barrier to an ion's migration", "of": {"ion": "Y", "charge": 3, "mechanism": "vacancy", "path": "the easiest"}, "method": {"name": "HSE06 in a supercell, on paths from nudged elastic bands in the learned potential PET-MAD", "program": "The DFT code, with UPET 0.3.1 and ASE 3.30 for the paths", "known_error": "In our tests on 21 barriers of charged defects in insulators, nearly all of them vacancies, HSE06 missed the measured one by 0.16 eV on average and was too low in 17, where r²SCAN missed by 0.13 eV; none of those had a charge of over 2, for which supercells err more."}, "notes": ["The barrier is the least energy, above the lowest form of one isolated vacancy, at which the hops that were found join into an endless path. The energy to make the vacancy, its binding to other defects, and zero-point motion are left out.", "The supercell has 55 atoms and repeats every 9.0 Å, with the crystal's lattice held. The vacancy is made by removing Y³⁺, against a uniform background charge, so no polaron goes with it. A real vacancy may take a lower charge than that. The lattice is r²SCAN's, and HSE06's own could give another barrier. The potential has no notion of charge, so its own energies may be those of another charge.", "The potential's own values come from structures that the learned potential PET-MAD relaxed and DFT didn't. The potential was trained on r²SCAN, and has no notion of charge.", "HSE06 samples the supercell's whole zone with one special k-point.", "Within one search, any second potential only recalculates the energies, with no atom moved, and its figures aren't given here.", "Fixed settings of the search for hops, unless a run says otherwise: BFGS relaxes the defect's forms to 0.015 eV/Å or for 150 steps, whichever comes first. A band starts with 5 to 9 images between its ends, and has springs of 1 eV/Å² and the improved tangent. FIRE moves it to 0.3 eV/Å or for 25 steps, and then, with its top image climbing and looser limits for the others, to 0.04 eV/Å or for 80 steps. A band that passes a resting place is split there. A top image that hasn't settled is then moved on its own, by BFGS. A hop is given up if its ends relax to other places, if over 0.12 eV/Å is left on its top image, or if an atom jumps over 2.2 Å between images. In a larger cell BFGS relaxes each form and saddle to 0.01 eV/Å or for 110 steps, with a saddle kept from moving along its band. Any band still running 120 minutes into the search is stopped, and so is any relaxation at 180 minutes.", "Fixed settings of DFT's correction of a hop: it takes up to 10 quasi-Newton steps, which start from the potential's force constants and move no atom over 0.2 Å. They end once the next is predicted to change the energy by under 0.02 eV, or 0.06 after the last that is allowed, and that change is added. A saddle whose first forces reach 0.15 eV/Å (rms) is also tested by a step off it, if any step is left. HSE06 takes its own such steps after the semilocal functional's, from that one's geometry and force constants wherever it has settled the cell.", "The remaining notes are on the crystal's structure and ground state.", "The gap in r²SCAN is typically 20 to 30% too narrow, by our tests."], "caution": "Some of these results are doubtful; see the notes after them.", "structure": {"cell": {"a": 6.884, "b": 8.992, "c": 4.732, "beta": 101.8}, "sites": [["Y", "4g", 0, 0.3065, 0], ["Si", "4i", 0.2179, 0, 0.4128], ["O", "2c", 0, 0, 0.5], ["O", "4i", 0.3798, 0, 0.7144], ["O", "8j", 0.2357, 0.1489, 0.2224]], "relaxed_in": "r²SCAN", "starting_structure": "a measured one from the Crystallography Open Database"}, "values": {"barrier_eV": 1.41, "path_crosses_the_crystal": "along c", "hops_calculated_in_DFT": [{"between": "two Y sites", "length_Å": 4.73, "direction": "along c", "saddle_above_the_lowest_form_eV": 1.41}], "neighbours_of_the_moving_ion": {"at_the_limiting_saddle": "7 O at 2.26 to 2.60 Å, 1 more O at 2.84 Å and 4 Si at 2.96 to 3.13 Å", "nearest_other_atom_there": "Y at 3.59 Å", "nearest_O_there_had_they_not_moved": "1.91 to 2.82 Å", "nearest_O_when_it_is_on_its_lattice_site": "6 at 2.25 to 2.32 Å"}, "by_the_learned_potential_alone": {"barrier_without_size_correction_eV": null, "energies_along_the_limiting_hop_without_size_correction_eV": [0.0, 0.18, 0.91, 1.09, 1.15, 1.15, 1.14, 1.05, 0.95, 0.21, 0.0], "limiting_hop_bows_by_Å": 0.3}}, "ground_state": {"method": "r²SCAN", "program": "dft", "energy_above_hull_meV_per_atom": 0, "magnetic_order": "none"}, "notes_on_the_results": {"notes": ["The barrier isn't corrected for the strain between the defect and its periodic copies, which is often worth 0.1 eV. The potential's correction, from a cell of 275 atoms (15.9 Å), wasn't applied, since its energies, on structures that it relaxed and DFT didn't, shift there against each other by up to 0.33 eV, which is more than strain would explain, so the cell's size may matter more than usual. By a sum over point charges, the charge's interaction with its copies makes the barrier too high by about 3.5 eV divided by the static permittivity, which wasn't calculated.", "For comparison, r²SCAN by the DFT code puts the limiting saddle 1.41 eV above the same form of the vacancy, in the same supercell, where HSE06 has 1.41.", "On the vacancy as r²SCAN had relaxed it, HSE06 found forces of 0.10 eV/Å (rms), and took 1 step, which moved atoms by up to 0.05 Å. On the saddle as r²SCAN had relaxed it, HSE06 found forces of 0.12 eV/Å (rms), and took 1 step, which moved atoms by up to 0.06 Å.", "HSE06's barrier was sought only for the easiest path. In the semilocal functional, the easiest path takes 1.41 eV, and joining hops into one network in all three directions takes 3.06 eV, by a calculation that rests partly on structures which only the potential relaxed.", "The potential's own barrier has no value, since the top of a hop that may decide the barrier changes from 1.15 to 0.82 eV between supercells of 55 and 275 atoms. Taken as they stand, its energies give 1.15 eV in this supercell.", "The search follows a limited number of forms and hops, and can miss a lower path. Of 7 candidate hops, 6 were followed to a saddle."]}, "run_times": {"this_property": ["HSE06 single point, 5 runs: from 9 s (11 atoms, 24 k-points) to 26 s (54 atoms, 1 k-point, charged cell) on 16 vCPUs (AMD EPYC), summing to 98 s.", "r²SCAN single point, 17 runs: from 5 s (11 atoms, 24 k-points) to 15 s (54 atoms, 1 k-point, charged cell) on 4 vCPUs (AMD EPYC), summing to 3.0 min.", "The learned potential PET-MAD, relaxations and nudged elastic bands for a vacancy's hops (54 atoms, at least 6 paths, minima and saddles relaxed again with 274 atoms): 23 min on 16 vCPUs (AMD EPYC).", "The learned potential PET-MAD, finite-difference Hessian to precondition DFT's steps, 2 runs (54 atoms): 34 s each on 4 vCPUs (Intel Xeon).", "Together these used 6.8 vCPU-hours."]}}